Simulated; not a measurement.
{"material": "Hf0.5Zr0.5O2 with Gd on 6.25% of the cation sites, Ce on 3.12% of the cation sites and compensating vacancies on 1.56% of the O sites, stress-free", "wanted": "its permittivity, stiffness and piezoelectric constants", "series": ["Hf0.5Zr0.5O2 with 2 X on cation sites, 1 Ce on cation sites and 1 anion vacancy, in a cell of 32 formula units, stress-free: the element X changes", "Hf0.5Zr0.5O2 with 2 Gd on cation sites, 1 X on cation sites and 1 anion vacancy, in a cell of 32 formula units, stress-free: the element X changes", "Fluorite oxides with 2 Gd on cation sites, 1 Ce on cation sites and 1 anion vacancy, in a cell of 32 formula units, stress-free: the host changes", "Hf0.5Zr0.5O2 with 2n Gd on cation sites, n Ce on cation sites and n anion vacancies, in a cell of 32 formula units, stress-free: the number n changes"], "method": "Plane-wave PAW DFT in our DFT code, at 0 K, in a neutral periodic cell of 32 formula units, Zr15Hf14Gd2CeO63, with a smooth cutoff centred at 570 eV (510 in HSE06). Structures were searched with the learned potential PET-MAD, and relaxed on the forces of r²SCAN+rVV10. The cations are in one fixed quasi-random arrangement. Vacancies and guest anions are on the lowest sites that a search of each stress-free phase found. The search for the tetragonal phase leans against forms in which Hf and Zr lose their eighth bond, so such a form can lie lower. The cell's edges are relaxed and its angles held, but for the monoclinic one. The 4f shell of Gd is held in the core. Values in r²SCAN, PBEsol, LDA and HSE06 are each relaxed again in that functional, on its own lattice. Gaps are between the last filled and the first empty level on four k-points that include Γ, after a search for lower electronic states. Optical permittivities and Born charges are by perturbation theory, on k-points that our DFT code refines. The ions' harmonic response, the stiffness and the Berry phases are by finite differences on the k-point (¼, ¼, ¼), and in HSE06 on those four points.", "definitions": "Permittivities are relative and at fixed strain, stiffnesses are at fixed field, and piezoelectric constants are the proper ones. All are those of one domain, with no part from moving walls, hopping defects or a change of phase. Axes 1, 2 and 3 are x, y and z, which lie along or near each cell's a, b and c. In the polar phase a is the long axis, and c points along the polarisation as counted from the fluorite structure. The tetragonal phase has a cell like the fluorite's, and its fourfold axis is that of its largest shift, which is usually a. d33f is along c, with the plane across it clamped. A mean is a third of the trace. The effective polar frequency is that at which one vibration with all the Born charges' strength would give the ions' part of the permittivity. The shifts are means along axis 3, for a field or a strain along it, and linearity is tested only there. Coordinations are Hoppe's effective ones.", "known_errors": ["Mean errors of r²SCAN+rVV10 against measurements at room temperature, with marks that were set beforehand: monoclinic and polar fluorites' static permittivity, 17% on 4 values (mark 25%); bulk yttria-stabilised zirconia's static permittivity, 21% on 4 values (mark 20%) and 44% on 1 change with doping, which misses; doped tetragonal and cubic films' static permittivity, 41% on 6 values (mark 25%), which misses; yttria-stabilised zirconia's optical permittivity, 9% on 1 value (mark 10%).", "For HfO2 and its alloys alone, the sizes were off by these amounts: static permittivity −31 to +145% (8 values).", "For ZrO2 and its alloys alone, the sizes were off by these amounts: static permittivity −11 to +27% (6 values); optical permittivity +9% (1 value).", "Laboratories differ by up to about half on these permittivities. Stiffnesses, piezoelectric constants, strained films and uncompensated vacancies weren't checked against measurements.", "Against denser k-meshes, in one or two doped cells, the semilocal permittivities, stiffnesses and e33 moved by 0.2% at most, and the shears' e by under 2%, but the one k-point splits tetragonal HfO2's two equal principal values by up to 6%.", "In 16 polar cells VASP, along our DFT code's patterns of shifts, differed on average by 2.9% in the ions' part of ε33, 3.7% in e33 and 0.6% in C33.", "In 3 doped hafnias, the standard deviation between two or three quasi-random arrangements was 0 to 2% in the monoclinic phase's mean static permittivity, 1 to 5% in the polar one's, 18 to 39% in the tetragonal one's and 7 to 43% in e33.", "In 5 doped zirconias, the standard deviation between two or three quasi-random arrangements was 0 to 1% in the monoclinic phase's mean static permittivity, 1 to 10% in the polar one's, 2 to 7% in the tetragonal one's and 3 to 32% in e33."], "doubts": ["Some of these results are doubtful; see the notes after them."], "phases": {"polar orthorhombic (Pca2₁)": {"mean_static_permittivity": {"r²SCAN+rVV10": 23.9, "r²SCAN": 24.6, "PBEsol": 25.3, "LDA": 24.1, "HSE06": 23.8}, "static_permittivity_11_22_33": {"r²SCAN+rVV10": [20.7, 25.0, 25.9], "r²SCAN": [21.2, 26.0, 26.6], "PBEsol": [22.0, 27.0, 27.0], "LDA": [20.9, 25.4, 25.9], "HSE06": [20.4, 25.0, 25.9]}, "mean_optical_permittivity": {"r²SCAN+rVV10": 4.91, "r²SCAN": 4.89, "PBEsol": 5.35, "LDA": 5.36, "HSE06": 4.53}, "e33_C_per_m2": {"r²SCAN+rVV10": -1.43, "r²SCAN": -1.27, "PBEsol": -1.31, "LDA": -1.5, "HSE06": -1.19}, "e31_C_per_m2": {"r²SCAN+rVV10": -1.22, "r²SCAN": -1.49, "PBEsol": -1.11, "LDA": -0.7, "HSE06": -1.54}, "e32_C_per_m2": {"r²SCAN+rVV10": -1.62, "r²SCAN": -1.58, "PBEsol": -1.5, "LDA": -1.5, "HSE06": -1.48}, "e15_C_per_m2": {"r²SCAN+rVV10": -0.13, "r²SCAN": -0.19, "PBEsol": -0.12, "LDA": -0.03, "HSE06": -0.21}, "e24_C_per_m2": {"r²SCAN+rVV10": 0.66, "r²SCAN": 0.65, "PBEsol": 0.71, "LDA": 0.75, "HSE06": 0.58}, "d33_pm_per_V": {"r²SCAN+rVV10": -2.5, "r²SCAN": -1.8, "PBEsol": -2.3, "LDA": -3.1, "HSE06": -1.5}, "d31_pm_per_V": {"r²SCAN+rVV10": -1.3, "r²SCAN": -2.7, "PBEsol": -1.2, "LDA": 0.6, "HSE06": -3.2}, "d32_pm_per_V": {"r²SCAN+rVV10": -3.0, "r²SCAN": -2.6, "PBEsol": -2.9, "LDA": -3.1, "HSE06": -2.2}, "d15_pm_per_V": {"r²SCAN+rVV10": -1.6, "r²SCAN": -2.6, "PBEsol": -1.7, "LDA": -0.3, "HSE06": -2.9}, "d24_pm_per_V": {"r²SCAN+rVV10": 8.0, "r²SCAN": 8.0, "PBEsol": 9.2, "LDA": 9.4, "HSE06": 7.0}, "d33f_pm_per_V": {"r²SCAN+rVV10": -3.9, "r²SCAN": -3.44, "PBEsol": -3.68, "LDA": -4.03, "HSE06": -3.11}, "C11_C22_C33_GPa": {"r²SCAN+rVV10": [365, 379, 375], "r²SCAN": [344, 378, 377], "PBEsol": [351, 367, 364], "LDA": [384, 386, 379], "HSE06": [338, 390, 388]}, "C23_C13_C12_GPa": {"r²SCAN+rVV10": [127, 119, 147], "r²SCAN": [126, 110, 136], "PBEsol": [126, 119, 144], "LDA": [135, 136, 164], "HSE06": [128, 106, 133]}, "C44_C55_C66_GPa": {"r²SCAN+rVV10": [84, 80, 112], "r²SCAN": [82, 74, 108], "PBEsol": [78, 74, 106], "LDA": [82, 82, 114], "HSE06": [84, 72, 107]}, "Hill_bulk_and_shear_moduli_GPa": {"r²SCAN+rVV10": [211, 102], "r²SCAN": [204, 99], "PBEsol": [206, 96], "LDA": [224, 101], "HSE06": [205, 100]}, "gap_eV": {"r²SCAN+rVV10": 2.04, "r²SCAN": 2.02, "PBEsol": 1.8, "LDA": 1.84, "HSE06": 3.77}, "lattice_constants_A": {"r²SCAN+rVV10": [5.274, 5.074, 5.109], "r²SCAN": [5.289, 5.086, 5.123], "PBEsol": [5.263, 5.068, 5.101], "LDA": [5.216, 5.031, 5.059], "HSE06": [5.279, 5.081, 5.117]}, "what_explains_them_in_r²SCAN+rVV10": {"volume_per_cation_site_A3": 34.18, "density_g_per_cm3": 8.093, "by_element": {"Gd": {"coordination": 6.9, "bond_A": 2.312, "bader_charge_e": 2.21, "mean_born_charge_e": 4.06, "shift_against_O_pm_per_MV_per_cm": 1.12, "shift_against_O_pm_per_percent_of_strain": -1.66}, "Hf": {"coordination": 6.7, "bond_A": 2.131, "bader_charge_e": 2.73, "mean_born_charge_e": 5.24, "shift_against_O_pm_per_MV_per_cm": 0.86, "shift_against_O_pm_per_percent_of_strain": -0.99}, "Zr": {"coordination": 6.6, "bond_A": 2.144, "bader_charge_e": 2.69, "mean_born_charge_e": 5.32, "shift_against_O_pm_per_MV_per_cm": 0.9, "shift_against_O_pm_per_percent_of_strain": -1.0}, "Ce": {"coordination": 6.5, "bond_A": 2.271, "bader_charge_e": 2.37, "mean_born_charge_e": 5.27, "shift_against_O_pm_per_MV_per_cm": 0.95, "shift_against_O_pm_per_percent_of_strain": -2.12}, "O": {"coordination": 3.4, "bond_A": 2.146, "bader_charge_e": -1.35, "mean_born_charge_e": -2.64}}, "largest_shear_stress_that_the_held_shape_leaves_GPa": 1.1, "anions'_mean_polar_shift_A": 0.263, "vacancies'_and_guest_anions'_sites": [{"what": "anion vacancy", "bonded_sites": ["Ce", "Hf", "Zr"], "nearest_dopant_A": 2.0}], "effective_polar_frequency_per_cm": 296, "ions'_part_of_the_permittivity_33": {"linear": 21.1, "between fields of ±1 MV/cm": 21.1}, "with_the_ions_clamped": {"e33_C_per_m2": 0.58, "C33_GPa": 423}, "ions'_part_of_e33_C_per_m2": {"linear": -2.0, "between strains of ±0.5%": -2.01}}, "second_code": {"method": "VASP 6.6.1, in r²SCAN+rVV10 at 600 eV on a shifted 2×2×2 k-mesh, from its own forces, stresses and Berry phases at our DFT code's structure, with the ions free only along our DFT code's patterns of shifts", "ions'_part_of_the_permittivity_33": {"our DFT code": 21.06, "VASP": 20.7}, "e33_C_per_m2": {"our DFT code": -1.43, "VASP": -1.42}, "C33_GPa": {"our DFT code": 375, "VASP": 377}}}, "tetragonal (P4₂/nmc)": {"mean_static_permittivity": {"r²SCAN+rVV10": 44.4, "r²SCAN": 45.9, "PBEsol": 47.8, "LDA": 40.5, "HSE06": 47.6}, "static_permittivity's_principal_values": {"r²SCAN+rVV10": [22.4, 44.9, 65.9], "r²SCAN": [22.2, 49.7, 65.7], "PBEsol": [24.1, 47.5, 71.7], "LDA": [24.8, 40.1, 56.6], "HSE06": [22.3, 46.4, 74.0]}, "mean_optical_permittivity": {"r²SCAN+rVV10": 4.96, "r²SCAN": 4.93, "PBEsol": 5.41, "LDA": 5.43, "HSE06": 4.59}, "Hill_bulk_and_shear_moduli_GPa": {"r²SCAN+rVV10": [195, 56]}, "gap_eV": {"r²SCAN+rVV10": 2.44, "r²SCAN": 2.35, "PBEsol": 2.19, "LDA": 2.28, "HSE06": 4.07}, "lattice_constants_A": {"r²SCAN+rVV10": [5.175, 5.102, 5.121], "r²SCAN": [5.203, 5.114, 5.132], "PBEsol": [5.158, 5.094, 5.112], "LDA": [5.1, 5.053, 5.071], "HSE06": [5.181, 5.106, 5.121]}, "share_of_Hf_and_Zr_with_eight_bonds_of_those_that_vacancies_allow": {"r²SCAN+rVV10": 0.87, "r²SCAN": 0.71, "PBEsol": 0.87, "LDA": 0.99, "HSE06": 0.83}, "what_explains_them_in_r²SCAN+rVV10": {"volume_per_cation_site_A3": 33.81, "density_g_per_cm3": 8.181, "by_element": {"Gd": {"coordination": 7.8, "bond_A": 2.347, "bader_charge_e": 2.22, "mean_born_charge_e": 4.07, "shift_against_O_pm_per_MV_per_cm": 0.56}, "Hf": {"coordination": 6.4, "bond_A": 2.128, "bader_charge_e": 2.73, "mean_born_charge_e": 5.26, "shift_against_O_pm_per_MV_per_cm": 2.51}, "Zr": {"coordination": 6.9, "bond_A": 2.162, "bader_charge_e": 2.7, "mean_born_charge_e": 5.39, "shift_against_O_pm_per_MV_per_cm": 1.98}, "Ce": {"coordination": 7.8, "bond_A": 2.319, "bader_charge_e": 2.42, "mean_born_charge_e": 5.3, "shift_against_O_pm_per_MV_per_cm": 1.84}, "O": {"coordination": 3.4, "bond_A": 2.161, "bader_charge_e": -1.36, "mean_born_charge_e": -2.67}}, "largest_shear_stress_that_the_held_shape_leaves_GPa": 0.7, "anions'_mean_tetragonal_shift_along_a_b_c_A": [0.21, 0.03, 0.1], "vacancies'_and_guest_anions'_sites": [{"what": "anion vacancy", "bonded_sites": ["Hf", "Hf", "Zr", "Zr"], "nearest_dopant_A": 4.0}], "effective_polar_frequency_per_cm": 206, "ions'_part_of_the_permittivity_33": {"linear": 49.1, "between fields of ±1 MV/cm": 51.0}}}, "monoclinic (P2₁/c)": {"mean_static_permittivity": {"r²SCAN+rVV10": 18.8, "r²SCAN": 19.3, "PBEsol": 19.7, "LDA": 18.7, "HSE06": 18.5}, "static_permittivity's_principal_values": {"r²SCAN+rVV10": [15.9, 19.4, 21.1], "r²SCAN": [16.5, 19.7, 21.7], "PBEsol": [16.8, 20.2, 22.2], "LDA": [15.8, 19.2, 21.1], "HSE06": [16.1, 18.8, 20.6]}, "mean_optical_permittivity": {"r²SCAN+rVV10": 4.73, "r²SCAN": 4.69, "PBEsol": 5.13, "LDA": 5.14, "HSE06": 4.36}, "Hill_bulk_and_shear_moduli_GPa": {"r²SCAN+rVV10": [172, 85]}, "gap_eV": {"r²SCAN+rVV10": 2.2, "r²SCAN": 2.15, "PBEsol": 1.95, "LDA": 2.01, "HSE06": 3.92}, "lattice_constants_A": {"r²SCAN+rVV10": [5.323, 5.166, 5.225], "r²SCAN": [5.36, 5.188, 5.22], "PBEsol": [5.326, 5.166, 5.213], "LDA": [5.268, 5.121, 5.181], "HSE06": [5.355, 5.189, 5.206]}, "what_explains_them_in_r²SCAN+rVV10": {"angles_deg": [90.0, 90.0, 99.2], "volume_per_cation_site_A3": 35.47, "density_g_per_cm3": 7.798, "by_element": {"Gd": {"coordination": 6.7, "bond_A": 2.291, "bader_charge_e": 2.2, "mean_born_charge_e": 3.95, "shift_against_O_pm_per_MV_per_cm": 0.5}, "Hf": {"coordination": 6.5, "bond_A": 2.121, "bader_charge_e": 2.72, "mean_born_charge_e": 5.16, "shift_against_O_pm_per_MV_per_cm": 0.55}, "Zr": {"coordination": 6.7, "bond_A": 2.144, "bader_charge_e": 2.68, "mean_born_charge_e": 5.25, "shift_against_O_pm_per_MV_per_cm": 0.56}, "Ce": {"coordination": 6.3, "bond_A": 2.255, "bader_charge_e": 2.39, "mean_born_charge_e": 5.33, "shift_against_O_pm_per_MV_per_cm": 0.69}, "O": {"coordination": 3.4, "bond_A": 2.142, "bader_charge_e": -1.35, "mean_born_charge_e": -2.61}}, "largest_shear_stress_that_the_held_shape_leaves_GPa": 0.2, "vacancies'_and_guest_anions'_sites": [{"what": "anion vacancy", "bonded_sites": ["Hf", "Hf", "Zr"], "nearest_dopant_A": 3.6}], "effective_polar_frequency_per_cm": 337, "ions'_part_of_the_permittivity_33": {"linear": 14.6, "between fields of ±1 MV/cm": 14.6}}}}, "changes": {"from": "Hf0.5Zr0.5O2, stress-free", "the polar phase's mean static permittivity": {"r²SCAN+rVV10": 1.0, "r²SCAN": 1.0, "PBEsol": 1.1, "LDA": 1.4, "HSE06": 1.1, "methods_agree_on_the_sign": "yes"}, "the polar phase's e33, in C/m²": {"r²SCAN+rVV10": 0.09, "r²SCAN": 0.1, "PBEsol": 0.13, "LDA": 0.11, "HSE06": 0.16, "methods_agree_on_the_sign": "yes"}, "the polar phase's d33 with its plane clamped, in pm/V": {"r²SCAN+rVV10": -0.02, "r²SCAN": 0.04, "PBEsol": 0.14, "LDA": 0.13, "HSE06": 0.21, "methods_agree_on_the_sign": "too close to tell"}, "the tetragonal phase's mean static permittivity": {"r²SCAN+rVV10": -15.8, "r²SCAN": -31.4, "PBEsol": -15.6, "LDA": -5.7, "HSE06": -15.3, "methods_agree_on_the_sign": "yes"}, "the monoclinic phase's mean static permittivity": {"r²SCAN+rVV10": 0.3, "r²SCAN": 0.5, "PBEsol": 0.3, "LDA": 0.2, "HSE06": 0.4, "methods_agree_on_the_sign": "too close to tell"}}, "r²SCAN+rVV10_structure_of_the_polar_phase": {"cell_A": [[10.548, 0.0, 0.0], [0.0, 10.148, 0.0], [0.0, 0.0, 10.218]], "fractional_positions": {"Gd": "0.9883 0.9948 0.9982; 0.4960 0.4994 0.4993", "Hf": "0.9855 0.9904 0.5012; 0.0188 0.7564 0.2511; 0.9892 0.4898 0.4946; 0.0161 0.2583 0.7485; 0.7358 0.7619 0.5023; 0.7370 0.2507 0.4944; 0.4963 0.7658 0.7458; 0.5135 0.7594 0.2473; 0.4830 0.4903 0.0051; 0.5131 0.2550 0.7503; 0.2654 0.9897 0.2489; 0.2331 0.7546 0.9989; 0.2322 0.7590 0.4986; 0.2329 0.2615 0.0031", "Zr": "0.0186 0.7561 0.7478; 0.9850 0.4885 0.0026; 0.0181 0.2571 0.2513; 0.7641 0.9889 0.7472; 0.7675 0.9907 0.2559; 0.7397 0.7666 0.0173; 0.7646 0.4881 0.2519; 0.7326 0.2564 0.0016; 0.4818 0.9922 0.9985; 0.4842 0.9946 0.4970; 0.5136 0.2566 0.2499; 0.2596 0.9939 0.7494; 0.2689 0.4891 0.7510; 0.2666 0.4909 0.2507; 0.2373 0.2585 0.5002", "Ce": "0.7618 0.4947 0.7405", "O": "0.8552 0.8457 0.8706; 0.8832 0.8519 0.6242; 0.8688 0.8519 0.3786; 0.8782 0.8478 0.1341; 0.9294 0.5930 0.8228; 0.8294 0.5916 0.5540; 0.9339 0.5868 0.3120; 0.8111 0.5869 0.0611; 0.8703 0.3457 0.8758; 0.8894 0.3542 0.6197; 0.8682 0.3537 0.3751; 0.8828 0.3580 0.1269; 0.9279 0.0891 0.8005; 0.8139 0.0821 0.5629; 0.9343 0.0889 0.3237; 0.8090 0.0945 0.0813; 0.6119 0.8617 0.8758; 0.6270 0.8944 0.6242; 0.6160 0.8857 0.3773; 0.6318 0.8978 0.1287; 0.6103 0.6475 0.6315; 0.6727 0.6494 0.3396; 0.5728 0.6567 0.0748; 0.6102 0.3895 0.8766; 0.6404 0.3724 0.6253; 0.6255 0.3822 0.3687; 0.6316 0.3926 0.1240; 0.6757 0.1476 0.8279; 0.5658 0.1558 0.5720; 0.6780 0.1502 0.3257; 0.5613 0.1589 0.0706; 0.3587 0.8575 0.8731; 0.3808 0.8601 0.6202; 0.3641 0.8530 0.3715; 0.3862 0.8543 0.1212; 0.4445 0.5942 0.8311; 0.3263 0.6086 0.5878; 0.4279 0.5953 0.3083; 0.3169 0.5891 0.0677; 0.3664 0.3561 0.8770; 0.3820 0.3512 0.6297; 0.3663 0.3534 0.3722; 0.3816 0.3541 0.1246; 0.4312 0.0865 0.8181; 0.3156 0.0899 0.5696; 0.4327 0.0864 0.3175; 0.3146 0.0882 0.0689; 0.1196 0.8837 0.8670; 0.1325 0.8928 0.6210; 0.1153 0.8942 0.3746; 0.1411 0.8839 0.1294; 0.1824 0.6516 0.8247; 0.0717 0.6558 0.5709; 0.1798 0.6558 0.3271; 0.0643 0.6598 0.0707; 0.1161 0.3916 0.8752; 0.1360 0.3950 0.6247; 0.1186 0.3919 0.3744; 0.1344 0.4007 0.1249; 0.1779 0.1562 0.8278; 0.0680 0.1579 0.5712; 0.1845 0.1559 0.3213; 0.0718 0.1730 0.0776"}}, "notes_on_the_results": {"doubts": ["In r²SCAN the tetragonal cell has distorted with the cell's own period, and only 71% of the Hf and Zr that could have eight bonds keep them. That can halve its permittivity. The other methods are in a less distorted form."]}, "run_times": ["one phase's search with PET-MAD, and its r²SCAN+rVV10 relaxations in our DFT code, 6 runs (95 atoms): 1,004 to 2,536 s each on 8 vCPUs (AMD EPYC).", "r²SCAN+rVV10 relaxations and responses to fields and strains, for 3 phases, in our DFT code (95 atoms): 5,445 s on 16 vCPUs (AMD EPYC).", "the phases relaxed again in r²SCAN, in our DFT code, with steps from PET-MAD (95 atoms): 338 s on 8 vCPUs (AMD EPYC).", "r²SCAN relaxations and responses to fields and strains, for 3 phases, in our DFT code (95 atoms): 2,810 s on 16 vCPUs (AMD EPYC).", "the phases relaxed again in PBEsol, in our DFT code, with steps from PET-MAD (95 atoms): 195 s on 8 vCPUs (AMD EPYC).", "PBEsol relaxations and responses to fields and strains, for 3 phases, in our DFT code (95 atoms): 2,833 s on 16 vCPUs (Intel Xeon).", "the phases relaxed again in LDA, in our DFT code, with steps from PET-MAD (95 atoms): 184 s on 8 vCPUs (AMD EPYC).", "LDA relaxations and responses to fields and strains, for 3 phases, in our DFT code (95 atoms): 1,489 s on 16 vCPUs (AMD EPYC).", "HSE06 relaxations and responses to fields and strains, for 3 phases, in our DFT code (95 atoms): 508 s on one H200."]}